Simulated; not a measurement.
{"formula": "PrSc3S6", "space_group": "P2_1/m", "property": "refractive index and optical absorption", "method": {"name": "r²SCAN by independent particles, moved to HSE06's gap, without excitons, local fields, phonons or spin–orbit coupling", "program": "our DFT code", "known_error": "We have no test with 4f electrons held in the core, and in our tests on 54 other crystals with direct gaps over 1.2 eV, it missed the refractive index measured below the gap by 3% on average."}, "notes": ["The 4f electrons of Pr are held in the core, so every transition from or to them is missing, and the real crystal can absorb light below these onsets.", "The onsets share the error of HSE06's gap. In our tests on six semiconductors with 4f electrons in the core, HSE06's gap was narrower than the measured one, mostly an edge of absorption, by 0.35 eV on average and by up to 0.6.", "The remaining notes are on the crystal's structure and ground state.", "Pr is calculated as trivalent, with its 4f electrons held in the core, so their moment and levels are left out. Its PAW file is pslibrary's, regenerated with an added f projector that was set by agreement with VASP."], "caution": "Some of these results are doubtful; see the notes after them.", "values": {"refractive_index_at_long_wavelengths": 2.71, "electronic_permittivity": 7.35, "refractive_index_at_589_nm": 3.02, "refractive_index_at_589_nm_by_polarisation": {"at 25° from a": 2.95, "along b": 3.04, "at 44° from c": 3.06}, "birefringence_at_long_wavelengths": 0.042, "birefringence_at_589_nm": 0.102, "abbe_number": null, "onset_of_direct_absorption_at_1_per_μm_eV": 2.12, "onset_above_band_gap_eV": 0.7, "onset_of_direct_absorption_at_10_per_μm_eV": 3.09, "direct_absorption_at_589_nm_per_μm": 0.9, "efficiency_of_an_ideal_solar_cell_0.5_μm_thick_by_direct_absorption_percent": 14.6}, "structure": {"cell": {"a": 10.695, "b": 3.821, "c": 10.909, "beta": 109.42}, "sites": [["Pr", "2e", 0.0538, 0.25, 0.2009], ["Sc", "2e", 0.1615, 0.25, 0.5905], ["Sc", "2e", 0.4485, 0.25, 0.3359], ["Sc", "2e", 0.6776, 0.25, 0.9993], ["S", "2e", 0.1267, 0.25, 0.9654], ["S", "2e", 0.3904, 0.25, 0.5551], ["S", "2e", 0.4766, 0.25, 0.112], ["S", "2e", 0.7223, 0.25, 0.7668], ["S", "2e", 0.7957, 0.25, 0.2517], ["S", "2e", 0.919, 0.25, 0.5858]], "relaxed_in": "r²SCAN", "starting_structure": "a calculated one from the Alexandria database"}, "ground_state": {"method": "r²SCAN", "program": "our DFT code", "energy_above_hull_meV_per_atom": 26, "magnetic_order_without_4f_moments": "none"}, "notes_on_the_results": {"notes": ["Every transition is moved up by 0.50 eV, which makes the least direct gap 1.43 eV, as in HSE06. That is also its band gap.", "The transition across r²SCAN's least direct gap, at Γ, is forbidden or nearly so: its Kane energy 2|p|²/m is under 0.01 eV. The first transition at that point whose mean Kane energy is 1 eV or more lies 1.28 eV higher.", "Direct absorption that is under 1 per μm, but can still matter in a thick piece, begins at the least direct gap of 1.43 eV.", "Some polarisation reaches 1 per μm at 1.97 eV, and at 2.24 eV all of them do, a spread of 0.28 eV. The first polarisation lies at 26° from c and the last along b, 90° apart.", "Up to 8 eV, the mean ε₂, smoothed by 0.1 eV, has a peak of 9.7 at 5.7 eV.", "Light of 589 nm lies above the direct gap, so the index there is the real part of a complex one, which we haven't tested and which can change fast with the wavelength. The mean index rises by 0.2082 from 656 to 486 nm, for an Abbe number of 9.7, which doesn't count, since the crystal absorbs at or near those wavelengths.", "Sunlight (AM1.5G) offers 31.7 mA/cm² above the band gap of 1.43 eV, of which a film 500 nm thick on a mirror, with no reflection at its front, absorbs 14.3. With only the radiative loss of a perfect absorber with that gap, a film's efficiency would be 14.6%.", "The remaining notes are on the crystal's structure and ground state.", "At its size, the gap in r²SCAN is typically 20 to 40% too narrow, by our tests, and can be under half the real one."]}, "run_times": {"this_property": ["Our DFT code, HSE06 single point with band energies (20 atoms, 48 k-points, bands at 2 k-points): 2.8 min on 32 vCPUs (AMD EPYC).", "Our DFT code, r²SCAN single point with independent-particle optics (20 atoms, 84 k-points, 42-point k-mesh for the optics, 200 bands, k·p interpolation between the k-points): 39 s on 16 vCPUs (Intel Xeon).", "Our DFT code, r²SCAN single point with independent-particle optics (20 atoms, 84 k-points, 1 k-point for the optics, 69 empty bands): 19 s on 16 vCPUs (Intel Xeon).", "Together these used 1.7 vCPU-hours."]}}